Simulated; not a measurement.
{"formula": "Y4SbS2", "space_group": "Cmcm", "property": "orbital make-up of the electronic states", "method": {"name": "r²SCAN, with Löwdin's projections of the states", "program": "our DFT code", "known_error": "In our tests on 61 crystals, our DFT code and VASP agreed within 0.05 eV on a centre and 1 point on a share nine times in ten, but another choice of orbitals often changes a share by 10 to 60% of itself, and typically moves a centre by 0.1 eV, or by 0.3 for an early metal's d and 0.7 for a metal's p."}, "notes": ["Our DFT code projects the states on free atoms' orbitals, made orthogonal by Löwdin's method, and our own script averages over energy, so counts and shares are approximate.", "A shell's centre is the mean energy of the middle 80% of its filled states, over all its element's atoms, and its marks are the means around their 10% and 90% points. Its count includes its share of the bonds, so a formally empty shell has one too.", "Energies are from the Fermi level, and states are counted down to −17 eV. A shell may have gaps between its marks, so its centre is a mean and needn't be a level. Weight in a distant band can pull a mark far out, and the centre too.", "Densities of states are of both spins, and are converged to about 5%, except beside narrow peaks and in dips. Those at the Fermi level are averaged over about 0.1 eV, so beside a steep edge they take in its tail.", "The rest of the states lies in shells that aren't named, such as most elements' outer s, or in no orbital, as between the atoms. Most metals' empty p shells aren't projected on, so their neighbours' counts and shares take in part of that weight.", "The d shell of Y is wide enough to take in part of the neighbours' states, so its weight in the filled states and at the Fermi level can be too high.", "These states are calculated without spin–orbit coupling, which would split Sb 5p."], "structure": {"cell": {"a": 4.055, "b": 12.889, "c": 13.283}, "sites": [["Y", "4a", 0, 0, 0], ["Y", "4c", 0, 0.4339, 0.25], ["Y", "8f", 0, 0.2653, 0.6152], ["Sb", "4c", 0, 0.1103, 0.25], ["S", "8f", 0, 0.3675, 0.0596]], "relaxed_in": "r²SCAN", "starting_structure": "a calculated one from the Alexandria database"}, "values": {"filled_shells": {"Y 4d": {"electrons_per_atom": 2.2, "centre_eV": -2.68, "lower_mark_eV": null, "upper_mark_eV": -0.3}, "Sb 5s": {"electrons_per_atom": 1.5, "centre_eV": -9.93, "lower_mark_eV": -10.2, "upper_mark_eV": -9.1}, "Sb 5p": {"electrons_per_atom": 3.8, "centre_eV": -3.13, "lower_mark_eV": -4.1, "upper_mark_eV": -2.1}, "S 3p": {"electrons_per_atom": 4.6, "centre_eV": -5.39, "lower_mark_eV": -6.2, "upper_mark_eV": -4.6}}, "states_at_the_fermi_level_per_eV_per_atom": 0.32, "mean_states_per_eV_per_atom_in_ranges_from_the_fermi_level": {"−1.5 to 0 eV": 0.48, "−0.3 to 0 eV": 0.45, "0 to 0.3 eV": 0.44, "0 to 1.5 eV": 0.59}, "shares_at_the_fermi_level_percent": {"Y 4d": 85, "S 3p": 3, "Sb 5p": 2, "the rest": 9}, "states_at_the_fermi_level_per_eV_per_atom_of_its_element": {"Y 4d": 0.48, "Sb 5s": 0.003, "Sb 5p": 0.037, "S 3p": 0.037}}, "ground_state": {"method": "r²SCAN", "program": "our DFT code", "energy_above_hull_meV_per_atom": 10, "magnetic_order": "none"}, "notes_on_the_results": {"notes": ["Part of Y 4d lies far down, among the s bands, which pull its lower mark down to −8.7 eV, so that isn't given as a value.", "Within 1.5 eV of the Fermi level the density of states, per eV and atom and averaged over about 0.1 eV, is highest (0.76) at the upper end of that range. Within 1.5 eV of the Fermi level it is lowest (0.055) at −1.40 eV."]}, "run_times": {"this_property": ["Our DFT code, r²SCAN single point with density of states (14 atoms, 243 k-points, 1,445-point k-mesh for the density of states): 50 s on 16 vCPUs (AMD EPYC)."]}}